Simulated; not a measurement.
{"formula": "Y2Ir3ZnGe4", "space_group": "P-4m2", "property": "Mössbauer parameters", "of": {"nucleus": "193Ir"}, "method": {"name": "r²SCAN", "program": "dft", "known_error": "These runs use's own PAW data, which differ from the ground state's."}, "notes": ["Spin–orbit coupling is left out, which can move the gradients at and beside Ir. In our tests it moved some heavy elements' by next to nothing, and Bi's in Bi₂Se₃ by over half."], "caution": "Some of these results are doubtful; see the notes after them.", "structure": {"cell": {"a": 4.177, "c": 10.274}, "sites": [["Y", "2g", 0, 0.5, 0.2556], ["Ir", "1a", 0, 0, 0], ["Ir", "2g", 0, 0.5, 0.6264], ["Zn", "1b", 0.5, 0.5, 0], ["Ge", "1c", 0.5, 0.5, 0.5], ["Ge", "1d", 0, 0, 0.5], ["Ge", "2g", 0, 0.5, 0.8603]], "relaxed_in": "r²SCAN", "starting_structure": "a calculated one from the Alexandria database"}, "values": {"sites": {"Ir1": {"isomer_shift_mm_per_s": -0.32, "quadrupole_splitting_mm_per_s": -1.79, "Vzz_1e21_V_per_m2": -11.6, "asymmetry": 0, "Vzz_axis": "along c"}, "Ir2": {"isomer_shift_mm_per_s": 0.76, "quadrupole_splitting_mm_per_s": 0.2, "Vzz_1e21_V_per_m2": 1.27, "asymmetry": 0.42, "Vzz_axis": "at right angles to c"}}, "mean_isomer_shift_mm_per_s": 0.4}, "ground_state": {"method": "r²SCAN", "program": "dft", "energy_above_hull_meV_per_atom": 75, "magnetic_order": "none"}, "notes_on_the_results": {"notes": ["The parameters are for atoms at rest. Velocities are for the γ ray of 73 keV. The splitting has the sign of eQVzz, for the ground level's tabulated quadrupole moment Q of +751 mb (Stone, IAEA, INDC(NDS)-0833, 2021). A site's number counts its element's sites in the structure's order.", "At Ir2, a coarser mesh of k-points changes the quadrupole splitting by 0.02 mm/s.", "By Löwdin's projections in the DFT code, Ir1's d orbitals hold 8.21 electrons, and dxy + dx²−y² − (dxz + dyz)/2 − dz² is 0.00, with z along the axis of Vzz; Ir2's d orbitals hold 8.16 electrons, and dxy + dx²−y² − (dxz + dyz)/2 − dz² is +0.01, with z along the axis of Vzz. These counts move charge from anions to cations, so they compare only between sites with like neighbours, and to about 0.03 electron. A positive imbalance makes Vzz more positive, but uneven p orbitals, which aren't counted, often outweigh it.", "The isomer shift is against Ir metal, from the density at the nucleus by a straight line that is fitted to the measured shifts of 7 sites. So few sites make the known error itself unsure, and five of them are complex ions, which we calculated in salts of our own choice."]}, "run_times": {"this_property": ["r²SCAN single point with electric field gradients (10 atoms, 2,250 k-points): 2.7 min on 4 vCPUs (Intel Xeon).", "r²SCAN single point with electric field gradients on a coarser k-mesh as a check (10 atoms, 1,024 k-points): 84 s on 4 vCPUs (Intel Xeon).", "r²SCAN single point (10 atoms, 486 k-points): 30 s on 4 vCPUs (AMD EPYC).", "Together these used 18 vCPU-minutes."]}}